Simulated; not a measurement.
{"formula": "AgAlSe2", "space_group": "P4_2/m", "property": "electronic permittivity and Born charges", "method": {"name": "HSE06 perturbation theory, with the ions held, on the structure from r²SCAN+rVV10", "program": "dft", "known_error": "In our tests of HSE06 on 19 crystals without moments, the electronic permittivity was typically 2% from the measured one, and at worst 35% too low."}, "notes": ["The indices and the reflectance, at normal incidence, hold well below the gap and above the vibrations, and the polarisability is by Clausius and Mossotti's relation. A single permittivity is a mean over directions, and the single index and the reflectance follow from the mean electronic permittivity. The principal indices are listed lowest first, and the birefringence is their spread.", "Tensors have x along a and y in the plane of a and b, and a Born tensor is that of the atom at its site's listed position, with a row for each direction of the field.", "The structure's stability wasn't tested in HSE06.", "The remaining notes are on the crystal's structure and ground state.", "r²SCAN+rVV10 puts Cu's and Ag's filled d levels too high, so such a compound's gap is typically 0.6 to 1.1 eV too narrow, and can close."], "structure": {"cell": {"a": 6.095, "c": 6.073}, "sites": [["Ag", "2c", 0, 0.5, 0], ["Al", "2e", 0, 0, 0.25], ["Se", "4j", 0.2521, 0.177, 0]], "relaxed_in": "r²SCAN+rVV10", "starting_structure": "a calculated one from the Open Quantum Materials Database"}, "values": {"electronic_permittivity": 4.53, "refractive_index": 2.13, "principal_refractive_indices": [2.073, 2.073, 2.232], "birefringence": 0.159, "reflectance_below_the_gap": 0.13, "electronic_polarisability_Å3_per_formula_unit": 14.6, "electronic_permittivity_tensor": [[4.3, 0, 0], [0, 4.3, 0], [0, 0, 4.98]], "born_charges_e": [{"site": "Ag", "mean": 0.65, "tensor": [[0.31, -0.22, 0], [-0.2, 0.83, 0], [0, 0, 0.79]]}, {"site": "Al", "mean": 2.08, "tensor": [[1.54, -0.17, 0], [0.17, 1.54, 0], [0, 0, 3.16]]}, {"site": "Se", "mean": -1.36, "tensor": [[-0.97, -0.25, 0], [-0.43, -1.14, 0], [0, 0, -1.97]]}]}, "measured": ["Measured on AgAlSe2 (chalcopyrite, I-42d): refractive index 2.47."], "ground_state": {"method": "r²SCAN+rVV10", "program": "dft", "energy_above_hull_meV_per_atom": 97, "magnetic_order": "none"}, "notes_on_the_results": {"notes": ["The remaining notes are on the crystal's structure and ground state.", "The crystal lies 97 meV per atom above another structure of this formula, a measured one (COD 1509160) in space group I-42d."]}, "run_times": {"this_property": ["HSE06 single point (8 atoms, 3×3×3 k-mesh): 13 s on 16 vCPUs (AMD EPYC).", "HSE06 DFPT permittivity and Born charges with their ground state (8 atoms, 3×3×3 k-mesh, 4×4×4 k-mesh for the field's response in a reduced basis, 8×8×8 k-mesh for the sum of the electric susceptibility, 2×2×2 k-mesh for the exact exchange in that response): 15 min on 16 vCPUs (AMD EPYC).", "Together these used 4.0 vCPU-hours."]}}